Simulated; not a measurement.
{"series": "on α-cristobalite SiO₂(101) with 4.9 single silanols per nm²: M(OEt)₃ binds at O–H and loses OEt as EtOH", "what_changes": "the central atom M", "about": "These values are gathered from the members' own records, and the series may have further members that aren't given here. A pair of members is compared in the methods that have both. The methods disagree on it if two put it in opposite orders, each by more than any stated margin, and it's otherwise too close to tell if one is within that margin. Signs are counted likewise. A percentage is null where the mean size is within the margin. Agreement between methods doesn't show that they're right.", "quantities": [{"quantity": "the barrier from the lowest earlier minimum on the surface to the saddle, in eV", "methods_and_checks": [{"for": ["B"], "about": "Plane-wave PAW DFT on slabs in the DFT code, with no zero-point terms. A learned potential proposed the structures, r²SCAN+rVV10 converged them, and any other method is a single point on those. This sort of step missed our check against measurements. Against 4 measured apparent activation energies, of silanes with silica's OH and of water with Al–CH₃, with zero-point terms added, r²SCAN+rVV10 was off by 0.27 eV on average (31% of their mean size), and too low in 2. On the same structures the error was 0.26 eV (30%) in HSE06-D3(BJ), 0.28 eV (33%) in rev-vdW-DF2, 0.48 eV (56%) in RPBE. Of 5 differences over 0.3 eV between those cases, r²SCAN+rVV10 had the right sign in 3, and was off by 0.45 eV (55%) on average. One reference was measured in supercritical CO₂, and one is our slope through two measured rates. No barrier of a metal precursor, or on a nitride, was checked. As a rough test of energies, one molecule's ligand exchanges in r²SCAN+rVV10 released this share of a whole cycle's measured heat, which includes the film's condensation: 72% for Al₂O₃. RPBE has no dispersion term, so can put a state that dispersion binds, as it does a large adsorbed molecule, far too high. The methods' agreement is therefore also counted without it."}, {"for": ["Sb"], "about": "Plane-wave PAW DFT on slabs in the DFT code, with no zero-point terms. A learned potential proposed the structures, r²SCAN+rVV10 converged them, and any other method is a single point on those. This sort of step missed our check against measurements. Against 4 measured apparent activation energies, of silanes with silica's OH and of water with Al–CH₃, with zero-point terms added, r²SCAN+rVV10 was off by 0.27 eV on average (31% of their mean size), and too low in 2. On the same structures the error was 0.26 eV (30%) in HSE06-D3(BJ), 0.28 eV (33%) in rev-vdW-DF2, 0.48 eV (56%) in RPBE. Of 5 differences over 0.3 eV between those cases, r²SCAN+rVV10 had the right sign in 3, and was off by 0.45 eV (55%) on average. One reference was measured in supercritical CO₂, and one is our slope through two measured rates. No barrier of a metal precursor, or on a nitride, was checked. As a rough test of energies, one molecule's ligand exchanges in r²SCAN+rVV10 released this share of a whole cycle's measured heat, which includes the film's condensation: 72% for Al₂O₃. RPBE has no dispersion term, so can put a state that dispersion binds, as it does a large adsorbed molecule, far too high. The methods' agreement is therefore also counted without it. A value “on a cluster” is a hybrid's on the slab, corrected to the named method on a cluster that is cut from it, and so isn't independent of that hybrid's."}], "members": [{"member": "B", "note": "Its own record lists a doubt.", "r²SCAN+rVV10": 0.99, "HSE06-D3(BJ)": 1.1, "rev-vdW-DF2": 0.95, "RPBE": 1.42, "ωB97M-V": 1.15}, {"member": "Sb", "note": "Its own record lists a doubt.", "r²SCAN+rVV10": 0.57, "CCSD(T) on a cluster": 0.67, "HSE06-D3(BJ)": 0.6, "rev-vdW-DF2": 0.52, "RPBE": 0.66, "ωB97M-V": 0.65}], "agreement": {"margin": 0.03, "all methods but RPBE and CCSD(T) on a cluster": {"on_each_member's_sign": {"agree": 2, "disagree": 0}, "on_each_pair's_order": {"agree": 1, "disagree": 0}}, "all methods": {"on_each_member's_sign": {"agree": 2, "disagree": 0}, "on_each_pair's_order": {"agree": 1, "disagree": 0}}, "HSE06-D3(BJ) against r²SCAN+rVV10": {"on_each_member's_sign": {"agree": 2, "disagree": 0}, "on_each_pair's_order": {"agree": 1, "disagree": 0}, "mean_difference": 0.07, "mean_absolute_difference_as_percent_of_the_mean_size": 9.0, "mean_absolute_difference_in_changes_between_members_as_percent_of_their_mean_size": 19.0}, "rev-vdW-DF2 against r²SCAN+rVV10": {"on_each_member's_sign": {"agree": 2, "disagree": 0}, "on_each_pair's_order": {"agree": 1, "disagree": 0}, "mean_difference": -0.045, "mean_absolute_difference_as_percent_of_the_mean_size": 5.8, "mean_absolute_difference_in_changes_between_members_as_percent_of_their_mean_size": 2.4}, "ωB97M-V against r²SCAN+rVV10": {"on_each_member's_sign": {"agree": 2, "disagree": 0}, "on_each_pair's_order": {"agree": 1, "disagree": 0}, "mean_difference": 0.12, "mean_absolute_difference_as_percent_of_the_mean_size": 15.4, "mean_absolute_difference_in_changes_between_members_as_percent_of_their_mean_size": 19.0}, "RPBE against r²SCAN+rVV10": {"on_each_member's_sign": {"agree": 2, "disagree": 0}, "on_each_pair's_order": {"agree": 1, "disagree": 0}, "mean_difference": 0.26, "mean_absolute_difference_as_percent_of_the_mean_size": 33.3, "mean_absolute_difference_in_changes_between_members_as_percent_of_their_mean_size": 81.0}}}, {"quantity": "the largest rise on the whole way from the reactants to the products, any desorption included, in eV", "methods_and_checks": [{"for": ["B"], "about": "Plane-wave PAW DFT on slabs in the DFT code, with no zero-point terms. A learned potential proposed the structures, r²SCAN+rVV10 converged them, and any other method is a single point on those. This sort of step missed our check against measurements. Against 4 measured apparent activation energies, of silanes with silica's OH and of water with Al–CH₃, with zero-point terms added, r²SCAN+rVV10 was off by 0.27 eV on average (31% of their mean size), and too low in 2. On the same structures the error was 0.26 eV (30%) in HSE06-D3(BJ), 0.28 eV (33%) in rev-vdW-DF2, 0.48 eV (56%) in RPBE. Of 5 differences over 0.3 eV between those cases, r²SCAN+rVV10 had the right sign in 3, and was off by 0.45 eV (55%) on average. One reference was measured in supercritical CO₂, and one is our slope through two measured rates. No barrier of a metal precursor, or on a nitride, was checked. As a rough test of energies, one molecule's ligand exchanges in r²SCAN+rVV10 released this share of a whole cycle's measured heat, which includes the film's condensation: 72% for Al₂O₃. RPBE has no dispersion term, so can put a state that dispersion binds, as it does a large adsorbed molecule, far too high. The methods' agreement is therefore also counted without it."}, {"for": ["Sb"], "about": "Plane-wave PAW DFT on slabs in the DFT code, with no zero-point terms. A learned potential proposed the structures, r²SCAN+rVV10 converged them, and any other method is a single point on those. This sort of step missed our check against measurements. Against 4 measured apparent activation energies, of silanes with silica's OH and of water with Al–CH₃, with zero-point terms added, r²SCAN+rVV10 was off by 0.27 eV on average (31% of their mean size), and too low in 2. On the same structures the error was 0.26 eV (30%) in HSE06-D3(BJ), 0.28 eV (33%) in rev-vdW-DF2, 0.48 eV (56%) in RPBE. Of 5 differences over 0.3 eV between those cases, r²SCAN+rVV10 had the right sign in 3, and was off by 0.45 eV (55%) on average. One reference was measured in supercritical CO₂, and one is our slope through two measured rates. No barrier of a metal precursor, or on a nitride, was checked. As a rough test of energies, one molecule's ligand exchanges in r²SCAN+rVV10 released this share of a whole cycle's measured heat, which includes the film's condensation: 72% for Al₂O₃. RPBE has no dispersion term, so can put a state that dispersion binds, as it does a large adsorbed molecule, far too high. The methods' agreement is therefore also counted without it. A value “on a cluster” is a hybrid's on the slab, corrected to the named method on a cluster that is cut from it, and so isn't independent of that hybrid's."}], "members": [{"member": "B", "note": "Its own record lists a doubt.", "r²SCAN+rVV10": 0.99, "HSE06-D3(BJ)": 1.1, "rev-vdW-DF2": 0.95, "RPBE": 1.54, "ωB97M-V": 1.15}, {"member": "Sb", "note": "Its own record lists a doubt.", "r²SCAN+rVV10": 0.87, "CCSD(T) on a cluster": 0.82, "HSE06-D3(BJ)": 0.8, "rev-vdW-DF2": 0.79, "RPBE": 0.69, "ωB97M-V": 0.86}], "agreement": {"margin": 0.03, "all methods but RPBE and CCSD(T) on a cluster": {"on_each_member's_sign": {"agree": 2, "disagree": 0}, "on_each_pair's_order": {"agree": 1, "disagree": 0}}, "all methods": {"on_each_member's_sign": {"agree": 2, "disagree": 0}, "on_each_pair's_order": {"agree": 1, "disagree": 0}}, "HSE06-D3(BJ) against r²SCAN+rVV10": {"on_each_member's_sign": {"agree": 2, "disagree": 0}, "on_each_pair's_order": {"agree": 1, "disagree": 0}, "mean_difference": 0.02, "mean_absolute_difference_as_percent_of_the_mean_size": 9.7, "mean_absolute_difference_in_changes_between_members_as_percent_of_their_mean_size": 150.0}, "rev-vdW-DF2 against r²SCAN+rVV10": {"on_each_member's_sign": {"agree": 2, "disagree": 0}, "on_each_pair's_order": {"agree": 1, "disagree": 0}, "mean_difference": -0.06, "mean_absolute_difference_as_percent_of_the_mean_size": 6.5, "mean_absolute_difference_in_changes_between_members_as_percent_of_their_mean_size": 33.3}, "ωB97M-V against r²SCAN+rVV10": {"on_each_member's_sign": {"agree": 2, "disagree": 0}, "on_each_pair's_order": {"agree": 1, "disagree": 0}, "mean_difference": 0.075, "mean_absolute_difference_as_percent_of_the_mean_size": 9.1, "mean_absolute_difference_in_changes_between_members_as_percent_of_their_mean_size": 141.7}, "RPBE against r²SCAN+rVV10": {"on_each_member's_sign": {"agree": 2, "disagree": 0}, "on_each_pair's_order": {"agree": 1, "disagree": 0}, "mean_difference": 0.185, "mean_absolute_difference_as_percent_of_the_mean_size": 39.2, "mean_absolute_difference_in_changes_between_members_as_percent_of_their_mean_size": 608.3}}}, {"quantity": "the saddle's energy from the gas, in eV", "methods_and_checks": [{"for": ["B"], "about": "Plane-wave PAW DFT on slabs in the DFT code, with no zero-point terms. A learned potential proposed the structures, r²SCAN+rVV10 converged them, and any other method is a single point on those. This sort of step missed our check against measurements. Against 4 measured apparent activation energies, of silanes with silica's OH and of water with Al–CH₃, with zero-point terms added, r²SCAN+rVV10 was off by 0.27 eV on average (31% of their mean size), and too low in 2. On the same structures the error was 0.26 eV (30%) in HSE06-D3(BJ), 0.28 eV (33%) in rev-vdW-DF2, 0.48 eV (56%) in RPBE. Of 5 differences over 0.3 eV between those cases, r²SCAN+rVV10 had the right sign in 3, and was off by 0.45 eV (55%) on average. One reference was measured in supercritical CO₂, and one is our slope through two measured rates. No barrier of a metal precursor, or on a nitride, was checked. As a rough test of energies, one molecule's ligand exchanges in r²SCAN+rVV10 released this share of a whole cycle's measured heat, which includes the film's condensation: 72% for Al₂O₃. RPBE has no dispersion term, so can put a state that dispersion binds, as it does a large adsorbed molecule, far too high. The methods' agreement is therefore also counted without it."}, {"for": ["Sb"], "about": "Plane-wave PAW DFT on slabs in the DFT code, with no zero-point terms. A learned potential proposed the structures, r²SCAN+rVV10 converged them, and any other method is a single point on those. This sort of step missed our check against measurements. Against 4 measured apparent activation energies, of silanes with silica's OH and of water with Al–CH₃, with zero-point terms added, r²SCAN+rVV10 was off by 0.27 eV on average (31% of their mean size), and too low in 2. On the same structures the error was 0.26 eV (30%) in HSE06-D3(BJ), 0.28 eV (33%) in rev-vdW-DF2, 0.48 eV (56%) in RPBE. Of 5 differences over 0.3 eV between those cases, r²SCAN+rVV10 had the right sign in 3, and was off by 0.45 eV (55%) on average. One reference was measured in supercritical CO₂, and one is our slope through two measured rates. No barrier of a metal precursor, or on a nitride, was checked. As a rough test of energies, one molecule's ligand exchanges in r²SCAN+rVV10 released this share of a whole cycle's measured heat, which includes the film's condensation: 72% for Al₂O₃. RPBE has no dispersion term, so can put a state that dispersion binds, as it does a large adsorbed molecule, far too high. The methods' agreement is therefore also counted without it. A value “on a cluster” is a hybrid's on the slab, corrected to the named method on a cluster that is cut from it, and so isn't independent of that hybrid's."}], "members": [{"member": "B", "note": "Its own record lists a doubt.", "r²SCAN+rVV10": -0.1, "HSE06-D3(BJ)": 0.0, "rev-vdW-DF2": -0.01, "RPBE": 1.54, "ωB97M-V": 0.05}, {"member": "Sb", "note": "Its own record lists a doubt.", "r²SCAN+rVV10": -0.75, "CCSD(T) on a cluster": -0.64, "HSE06-D3(BJ)": -0.74, "rev-vdW-DF2": -0.66, "RPBE": 0.69, "ωB97M-V": -0.67}], "agreement": {"margin": 0.03, "all methods but RPBE and CCSD(T) on a cluster": {"on_each_member's_sign": {"agree": 1, "disagree": 1}, "on_each_pair's_order": {"agree": 1, "disagree": 0}}, "all methods": {"on_each_member's_sign": {"agree": 0, "disagree": 2}, "on_each_pair's_order": {"agree": 1, "disagree": 0}}, "HSE06-D3(BJ) against r²SCAN+rVV10": {"on_each_member's_sign": {"agree": 1, "disagree": 0, "too_close_to_tell": 1}, "on_each_pair's_order": {"agree": 1, "disagree": 0}, "mean_difference": 0.055, "mean_absolute_difference_as_percent_of_the_mean_size": 12.9, "mean_absolute_difference_in_changes_between_members_as_percent_of_their_mean_size": 13.8}, "rev-vdW-DF2 against r²SCAN+rVV10": {"on_each_member's_sign": {"agree": 1, "disagree": 0, "too_close_to_tell": 1}, "on_each_pair's_order": {"agree": 1, "disagree": 0}, "mean_difference": 0.09, "mean_absolute_difference_as_percent_of_the_mean_size": 21.2, "mean_absolute_difference_in_changes_between_members_as_percent_of_their_mean_size": 0.0}, "ωB97M-V against r²SCAN+rVV10": {"on_each_member's_sign": {"agree": 1, "disagree": 1}, "on_each_pair's_order": {"agree": 1, "disagree": 0}, "mean_difference": 0.115, "mean_absolute_difference_as_percent_of_the_mean_size": 27.1, "mean_absolute_difference_in_changes_between_members_as_percent_of_their_mean_size": 10.8}, "RPBE against r²SCAN+rVV10": {"on_each_member's_sign": {"agree": 0, "disagree": 2}, "on_each_pair's_order": {"agree": 1, "disagree": 0}, "mean_difference": 1.54, "mean_absolute_difference_as_percent_of_the_mean_size": 362.4, "mean_absolute_difference_in_changes_between_members_as_percent_of_their_mean_size": 30.8}}}, {"quantity": "the adsorption energy, in eV", "methods_and_checks": [{"for": ["B"], "about": "Plane-wave PAW DFT on slabs in the DFT code, with no zero-point terms. A learned potential proposed the structures, r²SCAN+rVV10 converged them, and any other method is a single point on those. This sort of step missed our check against measurements. Against 4 measured apparent activation energies, of silanes with silica's OH and of water with Al–CH₃, with zero-point terms added, r²SCAN+rVV10 was off by 0.27 eV on average (31% of their mean size), and too low in 2. On the same structures the error was 0.26 eV (30%) in HSE06-D3(BJ), 0.28 eV (33%) in rev-vdW-DF2, 0.48 eV (56%) in RPBE. Of 5 differences over 0.3 eV between those cases, r²SCAN+rVV10 had the right sign in 3, and was off by 0.45 eV (55%) on average. One reference was measured in supercritical CO₂, and one is our slope through two measured rates. No barrier of a metal precursor, or on a nitride, was checked. As a rough test of energies, one molecule's ligand exchanges in r²SCAN+rVV10 released this share of a whole cycle's measured heat, which includes the film's condensation: 72% for Al₂O₃. RPBE has no dispersion term, so can put a state that dispersion binds, as it does a large adsorbed molecule, far too high. The methods' agreement is therefore also counted without it."}, {"for": ["Sb"], "about": "Plane-wave PAW DFT on slabs in the DFT code, with no zero-point terms. A learned potential proposed the structures, r²SCAN+rVV10 converged them, and any other method is a single point on those. This sort of step missed our check against measurements. Against 4 measured apparent activation energies, of silanes with silica's OH and of water with Al–CH₃, with zero-point terms added, r²SCAN+rVV10 was off by 0.27 eV on average (31% of their mean size), and too low in 2. On the same structures the error was 0.26 eV (30%) in HSE06-D3(BJ), 0.28 eV (33%) in rev-vdW-DF2, 0.48 eV (56%) in RPBE. Of 5 differences over 0.3 eV between those cases, r²SCAN+rVV10 had the right sign in 3, and was off by 0.45 eV (55%) on average. One reference was measured in supercritical CO₂, and one is our slope through two measured rates. No barrier of a metal precursor, or on a nitride, was checked. As a rough test of energies, one molecule's ligand exchanges in r²SCAN+rVV10 released this share of a whole cycle's measured heat, which includes the film's condensation: 72% for Al₂O₃. RPBE has no dispersion term, so can put a state that dispersion binds, as it does a large adsorbed molecule, far too high. The methods' agreement is therefore also counted without it. A value “on a cluster” is a hybrid's on the slab, corrected to the named method on a cluster that is cut from it, and so isn't independent of that hybrid's."}], "members": [{"member": "B", "note": "Its own record lists a doubt.", "r²SCAN+rVV10": -1.09, "HSE06-D3(BJ)": -1.1, "rev-vdW-DF2": -0.96, "RPBE": 0.12, "ωB97M-V": -1.1}, {"member": "Sb", "note": "Its own record lists a doubt.", "r²SCAN+rVV10": -1.32, "CCSD(T) on a cluster": -1.31, "HSE06-D3(BJ)": -1.34, "rev-vdW-DF2": -1.18, "RPBE": 0.03, "ωB97M-V": -1.31}], "agreement": {"margin": 0.03, "all methods but RPBE and CCSD(T) on a cluster": {"on_each_member's_sign": {"agree": 2, "disagree": 0}, "on_each_pair's_order": {"agree": 1, "disagree": 0}}, "all methods": {"on_each_member's_sign": {"agree": 0, "disagree": 1, "too_close_to_tell": 1}, "on_each_pair's_order": {"agree": 1, "disagree": 0}}, "HSE06-D3(BJ) against r²SCAN+rVV10": {"on_each_member's_sign": {"agree": 2, "disagree": 0}, "on_each_pair's_order": {"agree": 1, "disagree": 0}, "mean_difference": -0.015, "mean_absolute_difference_as_percent_of_the_mean_size": 1.2, "mean_absolute_difference_in_changes_between_members_as_percent_of_their_mean_size": 4.3}, "rev-vdW-DF2 against r²SCAN+rVV10": {"on_each_member's_sign": {"agree": 2, "disagree": 0}, "on_each_pair's_order": {"agree": 1, "disagree": 0}, "mean_difference": 0.135, "mean_absolute_difference_as_percent_of_the_mean_size": 11.2, "mean_absolute_difference_in_changes_between_members_as_percent_of_their_mean_size": 4.3}, "ωB97M-V against r²SCAN+rVV10": {"on_each_member's_sign": {"agree": 2, "disagree": 0}, "on_each_pair's_order": {"agree": 1, "disagree": 0}, "mean_difference": 0.0, "mean_absolute_difference_as_percent_of_the_mean_size": 0.8, "mean_absolute_difference_in_changes_between_members_as_percent_of_their_mean_size": 8.7}, "RPBE against r²SCAN+rVV10": {"on_each_member's_sign": {"agree": 0, "disagree": 1, "too_close_to_tell": 1}, "on_each_pair's_order": {"agree": 1, "disagree": 0}, "mean_difference": 1.28, "mean_absolute_difference_as_percent_of_the_mean_size": 106.2, "mean_absolute_difference_in_changes_between_members_as_percent_of_their_mean_size": 60.9}}}, {"quantity": "the reaction energy, in eV", "methods_and_checks": [{"for": ["B"], "about": "Plane-wave PAW DFT on slabs in the DFT code, with no zero-point terms. A learned potential proposed the structures, r²SCAN+rVV10 converged them, and any other method is a single point on those. This sort of step missed our check against measurements. Against 4 measured apparent activation energies, of silanes with silica's OH and of water with Al–CH₃, with zero-point terms added, r²SCAN+rVV10 was off by 0.27 eV on average (31% of their mean size), and too low in 2. On the same structures the error was 0.26 eV (30%) in HSE06-D3(BJ), 0.28 eV (33%) in rev-vdW-DF2, 0.48 eV (56%) in RPBE. Of 5 differences over 0.3 eV between those cases, r²SCAN+rVV10 had the right sign in 3, and was off by 0.45 eV (55%) on average. One reference was measured in supercritical CO₂, and one is our slope through two measured rates. No barrier of a metal precursor, or on a nitride, was checked. As a rough test of energies, one molecule's ligand exchanges in r²SCAN+rVV10 released this share of a whole cycle's measured heat, which includes the film's condensation: 72% for Al₂O₃. RPBE has no dispersion term, so can put a state that dispersion binds, as it does a large adsorbed molecule, far too high. The methods' agreement is therefore also counted without it."}, {"for": ["Sb"], "about": "Plane-wave PAW DFT on slabs in the DFT code, with no zero-point terms. A learned potential proposed the structures, r²SCAN+rVV10 converged them, and any other method is a single point on those. This sort of step missed our check against measurements. Against 4 measured apparent activation energies, of silanes with silica's OH and of water with Al–CH₃, with zero-point terms added, r²SCAN+rVV10 was off by 0.27 eV on average (31% of their mean size), and too low in 2. On the same structures the error was 0.26 eV (30%) in HSE06-D3(BJ), 0.28 eV (33%) in rev-vdW-DF2, 0.48 eV (56%) in RPBE. Of 5 differences over 0.3 eV between those cases, r²SCAN+rVV10 had the right sign in 3, and was off by 0.45 eV (55%) on average. One reference was measured in supercritical CO₂, and one is our slope through two measured rates. No barrier of a metal precursor, or on a nitride, was checked. As a rough test of energies, one molecule's ligand exchanges in r²SCAN+rVV10 released this share of a whole cycle's measured heat, which includes the film's condensation: 72% for Al₂O₃. RPBE has no dispersion term, so can put a state that dispersion binds, as it does a large adsorbed molecule, far too high. The methods' agreement is therefore also counted without it. A value “on a cluster” is a hybrid's on the slab, corrected to the named method on a cluster that is cut from it, and so isn't independent of that hybrid's."}], "members": [{"member": "B", "note": "Its own record lists a doubt. In RPBE another of its products lies lower.", "r²SCAN+rVV10": -0.51, "HSE06-D3(BJ)": -0.56, "rev-vdW-DF2": -0.45, "RPBE": 0.15, "ωB97M-V": -0.53}, {"member": "Sb", "note": "Its own record lists a doubt.", "r²SCAN+rVV10": -0.96, "HSE06-D3(BJ)": -1.11, "rev-vdW-DF2": -0.88, "RPBE": -0.19, "ωB97M-V": -1.02}], "agreement": {"margin": 0.03, "all methods but RPBE": {"on_each_member's_sign": {"agree": 2, "disagree": 0}, "on_each_pair's_order": {"agree": 1, "disagree": 0}}, "all methods": {"on_each_member's_sign": {"agree": 1, "disagree": 1}, "on_each_pair's_order": {"agree": 1, "disagree": 0}}, "HSE06-D3(BJ) against r²SCAN+rVV10": {"on_each_member's_sign": {"agree": 2, "disagree": 0}, "on_each_pair's_order": {"agree": 1, "disagree": 0}, "mean_difference": -0.1, "mean_absolute_difference_as_percent_of_the_mean_size": 13.6, "mean_absolute_difference_in_changes_between_members_as_percent_of_their_mean_size": 22.2}, "rev-vdW-DF2 against r²SCAN+rVV10": {"on_each_member's_sign": {"agree": 2, "disagree": 0}, "on_each_pair's_order": {"agree": 1, "disagree": 0}, "mean_difference": 0.07, "mean_absolute_difference_as_percent_of_the_mean_size": 9.5, "mean_absolute_difference_in_changes_between_members_as_percent_of_their_mean_size": 4.4}, "ωB97M-V against r²SCAN+rVV10": {"on_each_member's_sign": {"agree": 2, "disagree": 0}, "on_each_pair's_order": {"agree": 1, "disagree": 0}, "mean_difference": -0.04, "mean_absolute_difference_as_percent_of_the_mean_size": 5.4, "mean_absolute_difference_in_changes_between_members_as_percent_of_their_mean_size": 8.9}, "RPBE against r²SCAN+rVV10": {"on_each_member's_sign": {"agree": 1, "disagree": 1}, "on_each_pair's_order": {"agree": 1, "disagree": 0}, "mean_difference": 0.715, "mean_absolute_difference_as_percent_of_the_mean_size": 97.3, "mean_absolute_difference_in_changes_between_members_as_percent_of_their_mean_size": 24.4}}}]}